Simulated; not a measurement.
{"formula": "AcFeN2", "space_group": "P3_121", "property": "relaxed structure and formation energy", "method": {"name": "r²SCAN", "program": "dft", "known_error": "On compounds other than oxides and halides in our tests, it missed measured formation enthalpies by 0.06 eV per atom and volumes by 1.6% on average."}, "notes": ["A learned potential took the relaxation's first steps, and DFT finished it. No distortion of lower symmetry was looked for, except any that an order of spins or orbitals brings, so the crystal may be unstable against one.", "The values with spin–orbit coupling rest on a further run, with no atom moved and the spins started along c. All the others leave it out.", "The hull is built from a list of measured and predicted phases of these elements, in the same method. Most of those were relaxed by a learned potential and then loosely by DFT, which in a few left the potential's cell as it was.", "In our tests the cohesive energies of 22 transition metals missed by 0.4 eV per atom on average, and a compound carries its elements' errors in proportion.", "The formation energy is relative to ferromagnetic bcc Fe, fcc Ac and N₂ molecules.", "Our list of phases has no other structure of this formula, so none was compared.", "Actinium has no stable isotope, so this crystal is radioactive.", "Its gap is called direct or indirect in the zone of the magnetic cell, which is twice as large as the crystal's primitive cell and folds its bands.", "r²SCAN can choose the wrong magnetic order, or give one to a crystal that really has none."], "caution": "Some of these results are doubtful; see the notes after them.", "values": {"formation_energy_eV_per_atom": -0.94, "energy_above_hull_meV_per_atom": 0, "cohesive_energy_eV_per_atom": 5.38, "band_gap_eV": 1.39, "gap_is_direct": false, "least_direct_gap_eV": 1.56, "density_g_per_cm3": 8.15, "volume_Å3_per_atom": 15.83, "magnetic_order": "antiferromagnetic", "kind_of_order_is_decided_in_this_method": true, "net_moment_μB_per_formula_unit": 0.0, "formation_energy_with_spin_orbit_eV_per_atom": -0.937, "band_gap_with_spin_orbit_eV": 1.37, "dimensions_of_bonding": 3, "is_polar": false, "nearest_neighbours_Å": {"Fe–N": 1.9, "Ac–N": 2.62}, "neighbours": {"Fe": "4 N (2 at 1.90 and 2 at 1.94 Å) and 6 Ac (2 at 3.10, 2 at 3.33 and 2 at 3.48 Å) [FeN₄ tetrahedron, angles 103 to 130°]", "Ac": "8 N at 2.62 to 3.15 Å and 6 Fe (2 at 3.10, 2 at 3.33 and 2 at 3.48 Å)", "N": "2 Fe at 1.90 and 1.94 Å (150° apart) and 4 Ac at 2.62 to 3.15 Å"}, "shortest_distances_of_other_pairs_Å": {"Fe–Fe": 3.71, "Ac–Ac": 3.93}, "lowest_mixture_of_other_formulas": [{"formula": "Ac2FeN4", "space_group": "Pnma", "share_of_atoms": 0.766, "formation_energy_eV_per_atom": -0.935, "structure_is_from": "Alexandria"}, {"formula": "Fe8N", "space_group": "I4/mmm", "share_of_atoms": 0.141, "formation_energy_eV_per_atom": -0.06, "structure_is_from": "the Materials Project"}, {"formula": "Ac2FeN3", "space_group": "Immm", "share_of_atoms": 0.094, "formation_energy_eV_per_atom": -1.024, "structure_is_by_analogy": true}], "energy_above_that_mixture_meV_per_atom": -120}, "structure": {"cell": {"a": 5.764, "c": 6.602}, "sites": [["Fe", "3a", 0.4225, 0, "1/3"], ["Ac", "3b", 0.3477, 0, "5/6"], ["N", "6c", 0.1332, 0.699, 0.4602]], "relaxed_in": "r²SCAN", "before_relaxation": {"source": "a calculated one from the Alexandria database", "space_group": "P3_121", "cell": {"a": 5.677, "c": 6.545}, "sites": [["Fe", "3a", 0.4208, 0, "1/3"], ["Ac", "3b", 0.3479, 0, "5/6"], ["N", "6c", 0.1449, 0.7022, 0.4668]]}}, "notes_on_the_results": {"notes": ["Through its 4 N, Fe shares faces with 2 Ac, edges with 4 Ac, and corners with 4 Fe (Fe–N–Fe 150°) and 2 Ac. Through its 8 N, Ac shares faces with 2 Fe and 4 Ac, edges with 4 Fe and 2 Ac, and corners with 2 Fe and 8 Ac.", "The relaxed crystal is itself among the listed phases, one from Alexandria.", "Without a U, the gap in r²SCAN of a compound with moments on an open d shell can be several times too narrow."]}, "run_times": {"relaxation_and_ground_state": ["The learned potential PET-OMat, first guess at the structure, which DFT may not use (12 atoms): 7 s on 4 vCPUs (AMD EPYC).", "r²SCAN single point, 5 runs (12 atoms): from 42 s (288 k-points, light settings) to 2.2 min (288 k-points, spin-polarised, light settings) on 4 vCPUs (Intel Xeon), summing to 8.3 min.", "r²SCAN single point, 21 runs (spin-polarised): from 26 s (24 atoms, 144 k-points) to 2.8 min (24 atoms, 144 k-points, light settings) on 16 vCPUs, summing to 30 min.", "r²SCAN relaxation, 5 runs (spin-polarised): from 2.3 min (24 atoms, 36 k-points, 8 steps) to 16 min (12 atoms, 288 k-points, 13 steps) on 16 vCPUs (Intel Xeon), summing to 52 min.", "r²SCAN single point with band energies, 4 runs (24 atoms, spin-polarised): from 54 s (36 k-points, bands at 11 k-points) to 2.5 min (144 k-points, bands at 47 k-points) on 16 vCPUs (Intel Xeon), summing to 7.2 min.", "r²SCAN+SOC single point with band energies (24 atoms, 36 k-points, bands at 11 k-points): 4.5 min on 16 vCPUs (Intel Xeon).", "Together these used 26 vCPU-hours."]}}